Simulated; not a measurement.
{"formula": "Ga3AlO6", "space_group": "P-1", "property": "dielectric response", "method": {"name": "r²SCAN perturbation theory, at 0 K", "program": "dft", "known_error": "In our tests against measurements, in r²SCAN, electronic permittivities of main-group and closed-shell compounds were typically 4% too high (65 crystals), and static ones under 20 were 4% off (85, mostly measured at room temperature)."}, "notes": ["The indices and the reflectance, at normal incidence, hold well below the gap and above the vibrations, and the polarisability is by Clausius and Mossotti's relation. A single permittivity is a mean over directions, and the single index and the reflectance follow from the mean electronic permittivity. The principal indices are listed lowest first, and the birefringence is their spread.", "Tensors have x along a and y in the plane of a and b, and a Born tensor is that of the atom at its site's listed position, with a row for each direction of the field. An element's sites are numbered in the structure's order.", "The listed frequencies are harmonic, at Γ and transverse, with each degenerate set given once. Stability away from Γ wasn't calculated.", "The remaining notes are on the crystal's structure and ground state.", "The gap in r²SCAN is typically 20 to 30% too narrow, by our tests."], "structure": {"cell": {"a": 6.001, "b": 6.244, "c": 6.498, "alpha": 71.31, "beta": 62.51, "gamma": 76.06}, "sites": [["Ga", "2i", 0.0764, 0.3186, 0.1892], ["Ga", "2i", 0.1054, 0.1787, 0.7049], ["Ga", "2i", 0.401, 0.8149, 0.2957], ["Al", "2i", 0.4206, 0.6808, 0.8207], ["O", "2i", 0.0618, 0.6551, 0.0613], ["O", "2i", 0.1294, 0.9929, 0.248], ["O", "2i", 0.2335, 0.3286, 0.3884], ["O", "2i", 0.2851, 0.6709, 0.6145], ["O", "2i", 0.3706, 0.998, 0.7633], ["O", "2i", 0.4497, 0.352, 0.9365]], "relaxed_in": "r²SCAN", "starting_structure": "an ordered model of a disordered alloy, made by putting other elements into a structure from the Materials Project or the Crystallography Open Database and relaxing it with the learned potential PET-OMat"}, "values": {"static_permittivity": 10.3, "electronic_permittivity": 3.55, "ionic_permittivity": 6.78, "refractive_index": 1.89, "principal_refractive_indices": [1.866, 1.892, 1.897], "birefringence": 0.031, "reflectance_below_the_gap": 0.094, "electronic_polarisability_Å3_per_formula_unit": 11.2, "static_permittivity_tensor": [[9.86, -0.01, 0], [-0.01, 9.48, 0.84], [0, 0.84, 11.7]], "electronic_permittivity_tensor": [[3.58, 0, 0], [0, 3.49, 0.03], [0, 0.03, 3.59]], "born_charges_e": [{"site": "Ga1", "mean": 3.26, "tensor": [[3.33, -0.02, 0.02], [-0.03, 3.25, -0.27], [0.01, -0.12, 3.2]]}, {"site": "Ga2", "mean": 2.86, "tensor": [[2.88, 0.01, 0.1], [0.07, 2.72, 0.25], [-0.09, 0.13, 2.97]]}, {"site": "Ga3", "mean": 2.86, "tensor": [[2.9, -0.01, -0.1], [-0.08, 2.71, 0.18], [0.09, 0.15, 2.98]]}, {"site": "Al", "mean": 3.11, "tensor": [[3.25, 0.02, -0.01], [0.03, 3.1, -0.25], [-0.01, -0.14, 2.97]]}, {"site": "O1", "mean": -2.13, "tensor": [[-1.9, -0.02, -0.06], [-0.02, -2.23, -0.18], [-0.02, -0.22, -2.26]]}, {"site": "O2", "mean": -1.95, "tensor": [[-2.21, 0.01, 0], [0, -2.25, 0.2], [0, 0.16, -1.4]]}, {"site": "O3", "mean": -1.98, "tensor": [[-2.04, 0, -0.04], [-0.03, -1.5, 0.03], [-0.03, 0.04, -2.4]]}, {"site": "O4", "mean": -1.98, "tensor": [[-2.04, -0.01, 0.04], [0.03, -1.51, 0.05], [0.03, 0, -2.39]]}, {"site": "O5", "mean": -1.93, "tensor": [[-2.22, -0.02, 0.01], [0, -2.15, 0.18], [0, 0.23, -1.42]]}, {"site": "O6", "mean": -2.11, "tensor": [[-1.94, 0.02, 0.06], [0.02, -2.14, -0.2], [0.02, -0.24, -2.24]]}], "infrared_active_frequencies_cm-1": [145, 167, 184, 204, 224, 237, 290, 301, 307, 329, 336, 365, 401, 441, 458, 469, 498, 504, 549, 583, 635, 662, 678, 709, 729, 739, 754], "permittivity_that_each_adds": [0.05, 0.02, 0.49, 0.32, 0.69, 0.47, 0.5, 0.06, 0.93, 0.07, 0.07, 0.02, 0.03, 0.32, 0.06, 0.78, 0.25, 0.57, 0.04, 0.68, 0.01, 0.2, 0.0, 0.11, 0.0, 0.0, 0.05], "other_optical_frequencies_cm-1": [117, 123, 156, 169, 177, 202, 211, 216, 256, 282, 318, 337, 368, 391, 397, 402, 448, 469, 484, 510, 516, 588, 625, 647, 651, 666, 678, 719, 753, 780], "highest_polar_longitudinal_frequency_cm-1": 816}, "ground_state": {"method": "r²SCAN", "program": "dft", "energy_above_hull_meV_per_atom": 3, "magnetic_order": "none"}, "notes_on_the_results": {"notes": ["Of the 6.78 that the ions add to the mean permittivity, 0.93 comes from the vibration at 307 cm⁻¹ (kinetic energy 82% O and 18% Ga), 0.78 from that at 469 cm⁻¹ (76% O and 17% Al) and 0.69 from that at 224 cm⁻¹ (48% Ga and 44% O). The lowest vibration that adds 0.1 or more is at 184 cm⁻¹ (65% Ga, 24% O and 11% Al), and adds 0.49. The polar vibrations' mean frequency, weighted by what each adds and taken over inverse squares, is 301 cm⁻¹.", "The lowest optical vibration's kinetic energy is 86% Ga and 14% O, and the highest one's 96% O.", "The structure's symmetry forbids piezoelectricity."]}, "run_times": {"this_property": ["r²SCAN DFPT Γ-point phonons, permittivity and Born charges with their ground state (20 atoms, 48 k-points, 48-point k-mesh for the density and further k-points of its own for the field's response): 53 s on 16 vCPUs (AMD EPYC)."]}}